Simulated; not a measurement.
{"formula": "Sr3BiO6", "space_group": "P2_1/c", "property": "orbital make-up of the electronic states", "method": {"name": "r²SCAN, with Löwdin's projections of the states", "program": "our DFT code", "known_error": "In our tests on 61 crystals, our DFT code and VASP agreed within 0.05 eV on a centre and 1 point on a share nine times in ten, but another choice of orbitals often changes a share by 10 to 60% of itself, and typically moves a centre by 0.1 eV, or by 0.3 for an early metal's d and 0.7 for a metal's p."}, "notes": ["Our DFT code projects the states on free atoms' orbitals, made orthogonal by Löwdin's method, and our own script averages over energy, so counts and shares are approximate.", "A shell's centre is the mean energy of the middle 80% of its filled states, over all its element's atoms, and its marks are the means around their 10% and 90% points. Its count includes its share of the bonds, so a formally empty shell has one too.", "What a shell has below the lowest energy that is counted, as in the 2s bands of N, O and F, is left out, so its count can be short.", "Energies are from the Fermi level, and states are counted down to −12 eV, or −17 for Bi 6s. A shell may have gaps between its marks, so its centre is a mean and needn't be a level. Weight in a distant band can pull a mark far out, and the centre too.", "Densities of states are of both spins, and are converged to about 5%, except beside narrow peaks and in dips. Those at the Fermi level are averaged over about 0.1 eV, so beside a steep edge they take in its tail.", "The rest of the states lies in shells that aren't named, such as most elements' outer s, or in no orbital, as between the atoms. Most metals' empty p shells aren't projected on, so their neighbours' counts and shares take in part of that weight.", "The empty d shell of Sr is projected on for the shares, and not for the counts.", "The d shell of Sr is wide enough to take in part of the neighbours' states, so its weight at the Fermi level can be too high.", "These states are calculated without spin–orbit coupling, which would split Bi 6p.", "The remaining notes are on the crystal's structure and ground state.", "r²SCAN can give a metal moments that are too large, or that the real one lacks, and can choose the wrong order."], "caution": "The crystal's structure or ground state is in some doubt; see the notes after the results.", "values": {"filled_shells": {"Bi 6s": {"electrons_per_atom": 1.0, "centre_eV": -7.82, "lower_mark_eV": -9.2, "upper_mark_eV": -7.7}, "Bi 6p": {"electrons_per_atom": 1.1, "centre_eV": -3.21, "lower_mark_eV": -3.5, "upper_mark_eV": -2.8}, "O 2p": {"electrons_per_atom": 5.1, "centre_eV": -1.23, "lower_mark_eV": -3.2, "upper_mark_eV": -0.3}}, "states_at_the_fermi_level_per_eV_per_atom": 0.38, "mean_states_per_eV_per_atom_in_ranges_from_the_fermi_level": {"−1.5 to 0 eV": 1.45, "−0.3 to 0 eV": 1.02, "0 to 0.3 eV": 0.33, "0 to 1.5 eV": 0.067}, "shares_at_the_fermi_level_percent": {"O 2p": 95, "Sr 4d": 3, "the rest": 2}, "states_at_the_fermi_level_per_eV_per_atom_of_its_element": {"Sr 4d": 0.034, "Bi 6s": 0.001, "Bi 6p": 0.004, "O 2p": 0.61}}, "structure": {"cell": {"a": 6.005, "b": 6.266, "c": 10.407, "beta": 124.75}, "sites": [["Sr", "2a", 0, 0, 0], ["Sr", "4e", 0.2226, 0.0543, 0.7432], ["Bi", "2d", 0.5, 0, 0.5], ["O", "4e", 0.1687, 0.1842, 0.4471], ["O", "4e", 0.2456, 0.7274, 0.4246], ["O", "4e", 0.3955, 0.0614, 0.2728]], "relaxed_in": "r²SCAN", "starting_structure": "a calculated one from the Alexandria database"}, "ground_state": {"method": "r²SCAN", "program": "our DFT code", "energy_above_hull_meV_per_atom": 81, "magnetic_order": "ferromagnetic", "kind_of_order_is_decided_in_this_method": false}, "notes_on_the_results": {"notes": ["Within 1.5 eV of the Fermi level the density of states, per eV and atom and averaged over about 0.1 eV, is highest (1.90) at −0.60 eV. It stays above half of that from −1.63 to −0.12 eV, which reaches beyond those 1.5 eV. Within 1.5 eV of the Fermi level it is lowest (0.000) at the upper end of that range.", "The remaining notes are on the crystal's structure and ground state.", "The magnetic order is undecided, since the lowest states are too close to rank with confidence.", "The crystal's carriers and moments are those of holes in its anions' p bands. A functional without exact exchange spreads such holes too far, and so can a hybrid on the same symmetric structure. A real crystal would probably trap them, on single anions or in bonds between two, and not be a magnetic metal."]}, "run_times": {"this_property": ["Our DFT code, r²SCAN single point with density of states, 2 runs (20 atoms, 144 k-points, 968-point k-mesh for the density of states, spin-polarised): 1.7 to 2.3 min each on 16 vCPUs (AMD EPYC).", "Of these, the runs added for the analysis of the shells (methods run: r²SCAN) used 37 vCPU-minutes.", "Of these, the runs added for the analysis of the Fermi level (methods run: r²SCAN) used 27 vCPU-minutes.", "A calculation may also rest on runs that weren't added for it."]}}